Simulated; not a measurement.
{"property": "migration barrier of a dopant or an impurity", "host": "TiN", "host_structure": "rock-salt", "guest": "In", "defect": "In on a site of Ti, paired with a vacancy of Ti", "definition": "The highest point of the lowest path that was found on which the guest can travel without end in at least one direction, counted from the defect's lowest form (a form is a relaxed local minimum). As for diffusion in equilibrium, the path needn't pass through that form, though a guest that starts there has to get out of it first. Only paths on which the vacancy stays within 4.3 Å of the guest's site count, so the path has any way that the vacancy needs round the guest as well as their exchange. At most one host atom may be on a site of another element, and it has to stay near the guest. It leaves out the energy to form the vacancy.", "method": "Plane-wave PAW DFT in our DFT code, on the host's r²SCAN lattice, with the supercell fixed and all atoms free. Forms were relaxed from many starts and joined by climbing-image elastic bands, in r²SCAN at 420 eV, in 128 sites with 2×2×2 k-points. In all it took 9 relaxations and 12 bands in r²SCAN. r²SCAN's barrier is from single points on the deciding structures, at 520 eV with 4×4×4 k-points. It has no spin polarisation. There is no zero-point, thermal, spin–orbit or added dispersion term.", "known_errors": "r²SCAN missed 10 measured activation energies of solutes in Cu and Al by 0.23 eV on average (at worst 0.56 too low). No other host was checked. The search can miss a lower form or path. A second one, with other random starts and twice the effort, moved 3 of 97 barriers by over 0.1 eV. VASP, on the same structures, came within 0.02 eV of 18 r²SCAN barriers of closed-shell defects in hosts with a gap, on average, and 0.11 at worst.", "migration_barrier_eV": {"r2SCAN": 3.79}, "r2SCAN_barrier_is_for_travel": "in all three dimensions", "highest_hop_in_which_the_guest_moves": {"top_over_the_lowest_form_eV": {"r2SCAN": 1.9}, "top_over_its_own_lower_end_in_r2SCAN_as_relaxed_eV": 1.92}, "directions": {"about": "These are r²SCAN's as relaxed, and those by extent count from form A. Directions and planes are in the conventional cell, and stand for their equivalents, which together may span more dimensions than one path does. All but the lowest had a lighter search, and so are upper bounds.", "r2SCAN_barriers_by_extent_of_travel_eV": {"in all three dimensions": 3.82}}, "path": {"about": "Structures and energies here are r²SCAN's as relaxed, before the final single points, and energies count from form A. A letter stands for all of a form's copies by symmetry, and a hop may be taken either way. Up to five of the lowest forms are listed, with those on the path. Other atoms than those named may lie well off their sites.", "forms": {"A": {"r2SCAN_energy_eV": 0.0, "is": "In on a site of Ti, with a site of Ti empty 3.0 Å from its own. Nearest to the guest are 6 N at 2.14 to 2.27 Å."}, "B": {"r2SCAN_energy_eV": 0.13, "is": "In on a site of Ti, with a site of Ti empty 4.2 Å from its own. Nearest to the guest are 6 N at 2.16 to 2.20 Å."}, "C": {"r2SCAN_energy_eV": 4.64, "is": "In 0.4 Å from a site of Ti, with a site of Ti empty 4.2 Å from its own. Nearest to the guest are 4 N at 2.24 to 2.28 Å, 1 N at 2.54 Å and 1 Ti at 2.79 Å."}, "D": {"r2SCAN_energy_eV": 5.35, "is": "In 0.7 Å from a site of Ti, with a site of N empty 2.1 Å from its own, and a host atom on another element's site. Nearest to the guest are 5 N at 2.27 to 2.35 Å and 3 Ti at 2.72 to 2.76 Å."}}, "hops": [{"hop": 1, "between": ["A", "A"], "largest_moves": "Ti by 2.9 Å", "r2SCAN_energies_along_it_eV": [0.0, 0.52, 1.99, 3.38, 3.82, 3.37, 1.96, 0.51, -0.01], "is_the_highest": true}, {"hop": 2, "between": ["A", "A"], "largest_moves": "In by 2.7 Å", "r2SCAN_energies_along_it_eV": [0.0, 0.44, 1.51, 1.92, 1.65, 0.98, 0.29, 0.0]}], "a_sequence_of_hops_that_repeats": [1, 2], "at_the_highest_saddle": "Nearest to the guest are 6 N at 2.17 to 2.24 Å."}, "r2SCAN_as_relaxed_by_sites_in_the_supercell_eV": {"128": 3.82}, "structures": {"about": "The cells are the host's r²SCAN ones. The atoms are those within 4.5 Å of the guest, in Å from it, as r²SCAN relaxed them. The saddle needn't lie beside the lowest form.", "space_group": "Fm-3m (225)", "conventional_cell_ang": [[4.233, 0.0, 0.0], [0.0, 4.233, 0.0], [0.0, 0.0, 4.233]], "supercell_ang": [[0.0, 8.465, 8.465], [8.465, 0.0, 8.465], [8.465, 8.465, 0.0]], "lowest_form": ["In 0.00 0.00 0.00", "N -0.22 2.12 0.00", "N 2.12 -0.22 0.00", "N -0.11 -0.11 2.19", "N -0.11 -0.11 -2.19", "N -2.27 -0.11 0.00", "N -0.11 -2.27 0.00", "Ti -0.07 2.06 -2.12", "Ti -0.07 2.06 2.12", "Ti 2.06 -0.07 -2.12", "Ti 2.06 -0.07 2.13", "Ti -2.28 2.04 0.00", "Ti 2.04 -2.28 0.00", "Ti -2.25 -0.10 -2.14", "Ti -0.10 -2.25 -2.14", "Ti -0.10 -2.25 2.14", "Ti -2.25 -0.11 2.14", "Ti -2.24 -2.24 0.00", "N 2.01 2.00 -2.18", "N 2.01 2.00 2.18", "N -2.23 2.01 2.12", "N -2.23 2.01 -2.12", "N 2.01 -2.23 2.12", "N 2.02 -2.23 -2.12", "N -2.23 -2.23 -2.12", "N -2.23 -2.23 2.12", "Ti -0.04 4.12 0.00", "Ti 4.12 -0.05 0.00", "Ti -0.10 -0.11 -4.26", "Ti -0.11 -0.11 4.26", "Ti -0.10 -4.37 0.00", "Ti -4.37 -0.11 0.00"], "highest_saddle": ["In 0.00 0.00 0.00", "N 2.16 -0.12 0.02", "N -0.02 -0.13 -2.16", "N -0.26 2.14 0.26", "N -2.22 -0.08 0.04", "N -0.04 -0.08 2.22", "N -0.04 -2.24 0.04", "Ti 1.03 2.55 -1.04", "Ti 2.11 -0.02 2.14", "Ti -2.14 -0.02 -2.12", "Ti 2.13 -0.11 -2.13", "Ti -2.24 2.07 0.02", "Ti -0.02 2.07 2.24", "Ti -0.02 -2.24 -2.10", "Ti 2.10 -2.24 0.03", "Ti -2.19 -0.08 2.19", "Ti -2.18 -2.22 0.04", "Ti -0.04 -2.22 2.18", "N -2.22 2.04 -2.07", "N 2.07 2.04 2.22", "N 2.09 -2.20 -2.09", "N -2.14 -2.18 -2.08", "N 2.08 -2.18 2.14", "N -2.18 2.05 2.18", "N -2.16 -2.20 2.16", "N 2.29 2.00 -2.29", "Ti -0.02 0.00 -4.19", "Ti 4.19 0.00 0.03", "Ti -0.03 -0.08 4.31", "Ti -4.31 -0.08 0.03", "Ti -0.17 4.30 0.17", "Ti -0.05 -4.33 0.05"]}, "warnings_in_any_run_including_those_set_aside": {"cutoff_below_recommended": "The cutoff of 420 eV is below the recommended 500 eV.", "neb_end_point": "The last end point has a residual force of 0.0628 eV/Å, so the barrier from this end point is underestimated."}, "run_times": ["a stretch of the search, which is many r²SCAN relaxations and elastic bands, in our DFT code, 3 runs (127 atoms): 727 to 6,405 s each on 16 vCPUs (AMD EPYC).", "r²SCAN single point, at the higher cutoff and on the finer mesh, in our DFT code, 5 runs (127 atoms): 258 to 445 s each on 16 vCPUs (AMD EPYC)."]}